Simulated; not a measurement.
{"formula": "Sn3TeSe2", "space_group": "Immm", "property": "electric field gradients and quadrupole couplings", "method": {"name": "r²SCAN+rVV10", "program": "dft", "known_error": "These runs use's own PAW data, which differ from the ground state's."}, "notes": ["The gradients are for atoms at rest. Vzz is the tensor's principal value of largest size. A site's number counts its element's sites in the structure's order.", "Spin–orbit coupling is left out, which can move the gradients at and beside Sn and Te. In our tests it moved some heavy elements' by next to nothing, and Bi's in Bi₂Se₃ by over half.", "The remaining notes are on the crystal's structure and ground state.", "The ground state's two gaps alone don't show whether spin–orbit coupling has inverted the bands."], "caution": "Some of these results are doubtful; see the notes after them.", "structure": {"cell": {"a": 4.314, "b": 6.13, "c": 12.916}, "sites": [["Sn", "2a", 0, 0, 0], ["Sn", "4i", 0, 0, 0.3234], ["Te", "2d", 0.5, 0, 0.5], ["Se", "4j", 0.5, 0, 0.1628]], "relaxed_in": "r²SCAN+rVV10", "starting_structure": "a calculated one from the Alexandria database"}, "values": {"sites": {"Sn1": {"Vzz_1e21_V_per_m2": -8.18, "asymmetry": 0.0}, "Sn2": {"Vzz_1e21_V_per_m2": 5.29, "asymmetry": 0.01}, "Te": {"Vzz_1e21_V_per_m2": -4.55, "asymmetry": 0.3}, "Se": {"Vzz_1e21_V_per_m2": 1.61, "asymmetry": 0.34, "Vzz_axis": "along a"}}}, "ground_state": {"method": "r²SCAN+rVV10", "program": "dft", "energy_above_hull_meV_per_atom": 46, "magnetic_order": "none"}, "notes_on_the_results": {"notes": ["By Löwdin's projections in the DFT code, Se's p orbital along the axis of Vzz holds 1.48 electrons, and the two across it 1.51 each on average. These counts move charge from anions to cations, so they compare only between sites with like neighbours, and to about 0.03 electron. In our tests an imbalance of under 0.2 electron followed the gradient poorly.", "At Sn1, Sn2 and Te, a coarser mesh of k-points may change the gradient by up to a quarter, or by 0.04 × 10²¹ V/m² where it is small.", "The remaining notes are on the crystal's structure and ground state.", "Another structure of this formula, one from OQMD in space group P-3m1, lies 13 meV per atom below the crystal.", "The ground state's bands, in r²SCAN+rVV10, touch or overlap only slightly, and that functional can close a real gap."]}, "run_times": {"this_property": ["r²SCAN+rVV10 single point with electric field gradients (6 atoms, 2,560 k-points): 2.5 min on 4 vCPUs (Intel Xeon).", "r²SCAN+rVV10 single point with electric field gradients on a coarser k-mesh as a check (6 atoms, 1,125 k-points): 26 s on 4 vCPUs (AMD EPYC).", "r²SCAN+rVV10 single point (6 atoms, 240 k-points): 19 s on 4 vCPUs (Intel Xeon).", "Together these used 13 vCPU-minutes."]}}